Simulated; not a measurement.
{"formula": "DyPdBi", "space_group": "F-43m", "property": "point defect", "of": {"defect": "N on Bi's site"}, "method": {"name": "HSE06 supercell at one k-point, with the atoms held where r²SCAN left them after a search in PBEsol, and corrected for its size", "program": "VASP 6.6.1, with our DFT code for the band gap and the permittivities, and pydefect 0.10.1 for the correction", "known_error": "This sort of defect wasn't checked systematically, but donors' levels deeper than 0.1 eV were 0.3 eV from measured ones on average, and anion vacancies' 0.5 eV; those tests had no host whose gap r²SCAN closes."}, "notes": ["Charges from +2 to −2 were calculated, in a supercell of 48 atoms whose images lie 11.5 Å apart. There, at one mean-value k-point, away from Γ, VASP relaxed 17 defect structures with PBEsol, and then, with r²SCAN, the best at each charge that the defect held. A relaxation stops, often at its first step in the second functional, once it is predicted to gain under 4 meV more in the first or 8 meV in the second, and that gain is counted. One that runs out of steps may have up to 50 meV left. The size correction (after Kumagai and Oba) uses a static permittivity of 20, from our DFT code's perturbation theory with r²SCAN. That functional gives this crystal a direct gap of only 0.09 eV, so the permittivity is a rough one, from a coarse k-mesh that avoids the points of high symmetry.", "An electron that might trap itself beside it wasn't sought. Only the nearest neighbours are listed, so longer bonds may be left out.", "The remaining notes are on the crystal's structure and ground state.", "Dy is calculated as trivalent, with its 4f electrons held in the core, so their moment and levels are left out. Its PAW file is pslibrary's, regenerated with an added f projector that was set by agreement with VASP.", "Without spin–orbit coupling, the gap in r²SCAN of a compound of Pb, Bi or Po can be far wider than the real one, as it is in PbTe and Bi₂Te₃.", "The ground state's values with spin–orbit coupling are our DFT code's without it, plus the changes that VASP finds in r²SCAN, since our DFT code can't add it with our PAW files that hold 4f electrons in the core."], "structure": {"cell": {"a": 6.668}, "sites": [["Dy", "4a", 0, 0, 0], ["Pd", "4c", 0.25, 0.25, 0.25], ["Bi", "4b", 0.5, 0.5, 0.5]], "relaxed_in": "r²SCAN", "starting_structure": "a calculated one from the Materials Project"}, "values": {"host_band_gap_eV": 0.24, "stable_charges": [0], "transition_levels": []}, "ground_state": {"method": "r²SCAN", "program": "our DFT code", "energy_above_hull_meV_per_atom": 0, "magnetic_order_without_4f_moments": "none"}, "notes_on_the_results": {"notes": ["VASP then ran HSE06 on one of the defect's structures and on the perfect cell, with the atoms held. Those are the states that were stable in r²SCAN or might become so, and the hybrid hasn't tested any other charge. The valence-band top is the perfect cell's highest level, moved by r²SCAN's step from its k-point to the true top, and the gap of 0.2 eV is HSE06's by our DFT code. Spin–orbit coupling is left out, and may narrow that gap by up to about 1 eV. The 4f electrons of Dy are held in the core, so any band edge, level or trapping that they would bring is left out.", "The defect is neutral at every Fermi level, with no level found in the gap. No positive state was found to be stable in the gap. No negative state was found to be stable in the gap.", "Counting from the valence-band top, the study from r²SCAN's energies, in the same gap, has no level in the gap.", "At a charge of 0, it has 3 Dy at 2.22 Å and 2 Pd at 2.97 to 3.08 Å, where Bi had 4 Pd at 2.89 Å and 6 Dy at 3.33 Å (of which 3 Dy are now 4.33 to 4.37 Å away and 2 Pd are now 3.10 to 4.40 Å away), and lies 1.4 Å off the site."]}, "run_times": {"this_property": ["Our DFT code, r²SCAN single point, 2 runs (3 atoms): 4 s (5×5×5 k-mesh) and 13 s (14×14×14 k-mesh) on 4 vCPUs (AMD EPYC).", "Our DFT code, HSE06 single point (3 atoms, 6×6×6 k-mesh): 9 s on 16 vCPUs (AMD EPYC).", "Our DFT code, HSE06 single point with band energies, 3 runs (3 atoms, 6×6×6 k-mesh, bands at 2 k-points): 20 to 24 s each on 16 vCPUs (AMD EPYC), summing to 65 s.", "Our DFT code, r²SCAN single point with band energies (3 atoms, 6×6×6 k-mesh, bands at 4 k-points): 4 s on 4 vCPUs (AMD EPYC).", "Our DFT code, r²SCAN DFPT permittivity and Born charges with their ground state (3 atoms, 5×5×5 k-mesh): 43 s on 4 vCPUs (AMD EPYC).", "Our DFT code, r²SCAN DFPT Γ-point phonons with their ground state (3 atoms, 5×5×5 k-mesh): 58 s on 4 vCPUs (AMD EPYC).", "pydefect, finite-size charge corrections, 15 runs: 1 to 7 s each on 4 vCPUs (AMD EPYC), summing to 55 s.", "Its runs, timed or not, include those on the perfect crystal, and the semilocal search for the defect's structures."]}}